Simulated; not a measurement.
{"material": "amorphous La₀.₆Hf₀.₄O₁.₇ on 4H-SiC", "family": "amorphous insulators on GaN and silicon carbide", "design": {"channel": "4H-SiC", "host": "La", "guest": "Hf", "share": 0.4, "nitrogen": 0}, "what": "one cell of amorphous La₀.₆Hf₀.₄O₁.₇", "formula": "Hf15La22O63", "method": "Quenched from the melt with the learned potential PET-MAD, which also gave the vibrations, and relaxed with its cell in r²SCAN (our DFT code). The gap with vibrations is from one snapshot, so its difference from the gap at rest is noisy. A gap is at Γ. It passes over one filled level for every 20 anions, and up to as many empty ones that are spread over fewer than ten atoms. The optical permittivity is from r²SCAN in VASP.", "check_against_measurements": {"summary": "Barriers for holes were compared with 18 photoemission values from three groups, mostly of simple oxides on GaN. A change of insulator within one group's values was 0.63 eV off, against 1.03 eV for predicting no change, but among the metal oxides alone it was hardly better than predicting no change. Barriers for electrons failed the same check (1.6 eV off, no better than no change), and oxynitrides, the interface's own dipole and the other properties are unchecked.", "properties": {"barrier for holes": {"bar": "missed, with an error in a change of 0.63 eV, where 0.5 was allowed and predicting no change gives 1.03", "least_change_taken_as_resolved": "0.65 eV"}}, "failed": {"barrier for electrons": "an error in a change of 1.63 eV, against a bar of 0.50 and 1.60 for predicting no change"}}, "known_limit": "Against 12 measured cases on GaN and SiC, ten of this method's conduction edges were within about 0.8 eV, as often high as low. MgO's was about 3 eV too low, and that of an oxide of Al and Ti 1.5 eV too high. So a change in the barrier for electrons between insulators was no better than predicting none.", "caveats": ["By our own rule, a cell is partly crystallised if its cations' strongest Bragg peak is over half a perfect crystal's. Glassy ones have 0.15 to 0.4 of it, and some lie between.", "The hybrid's gaps of these glasses can miss those of real films by about 2 eV either way. Silica's is 9.9 eV against a measured 8.9 (Afanas'ev and Stesmans, 2000), and MgO's barriers on GaN are 2.3 eV for holes and 0.1 for electrons, against a measured 1.2 and 2.8 (Supardan and colleagues, 2019)."], "quench_ps": 14.4, "partly_crystallised": false, "density_g_cm3": 7.186, "optical_permittivity_zz": 4.126, "gap_ev": {"r2scan": 4.203, "hse06": 5.202, "dielectric_dependent_pbe0": 5.881, "dielectric_dependent_pbe0_with_vibrations": 5.823}, "cations": {"Hf": {"anions_around": 5.867, "median_bond_angstrom": 2.085}, "La": {"anions_around": 6.682, "median_bond_angstrom": 2.475}}, "largest_force_left_ev_angstrom": 0.046, "structure_from_learned_potential": {"lattice_angstrom": [[11.569, 0.0, 0.0], [0.0, 11.569, 0.0], [0.0, 0.0, 11.569]], "sites_fractional": [["O", 0.275, 0.8809, 0.1731], ["La", 0.3142, 0.2364, 0.6852], ["O", 0.2988, 0.2004, 0.4709], ["O", 0.4332, 0.5345, 0.8215], ["La", 0.7464, 0.5197, 0.3944], ["La", 0.1272, 0.9352, 0.8318], ["O", 0.1196, 0.0952, 0.9855], ["La", 0.3039, 0.945, 0.5729], ["O", 0.658, 0.4628, 0.7761], ["O", 0.3289, 0.9672, 0.3763], ["Hf", 0.58, 0.5591, 0.9169], ["O", 0.8879, 0.1939, 0.1], ["O", 0.4423, 0.8262, 0.6607], ["O", 0.5677, 0.9414, 0.3805], ["O", 0.5623, 0.8445, 0.1361], ["Hf", 0.182, 0.7323, 0.1484], ["Hf", 0.7309, 0.9963, 0.4426], ["La", 0.8128, 0.2361, 0.294], ["O", 0.8894, 0.4609, 0.6694], ["La", 0.5686, 0.2561, 0.8892], ["O", 0.845, 0.4285, 0.2195], ["O", 0.8547, 0.864, 0.4437], ["La", 0.8266, 0.4305, 0.0226], ["Hf", 0.1609, 0.9625, 0.3096], ["O", 0.8512, 0.3481, 0.4553], ["O", 0.9543, 0.583, 0.4082], ["O", 0.1844, 0.0679, 0.6773], ["O", 0.2341, 0.3217, 0.8669], ["O", 0.2012, 0.631, 0.5126], ["La", 0.3408, 0.536, 0.3953], ["La", 0.0248, 0.4188, 0.5221], ["O", 0.6172, 0.2616, 0.2364], ["Hf", 0.5156, 0.3791, 0.1719], ["O", 0.1682, 0.4233, 0.3777], ["O", 0.2127, 0.115, 0.2263], ["O", 0.6909, 0.6295, 0.0487], ["O", 0.9685, 0.0098, 0.7366], ["O", 0.4543, 0.6065, 0.5538], ["O", 0.8637, 0.2932, 0.88], ["La", 0.8854, 0.828, 0.2453], ["La", 0.2911, 0.479, 0.9752], ["Hf", 0.5093, 0.4583, 0.6456], ["Hf", 0.2083, 0.26, 0.3376], ["O", 0.1, 0.7962, 0.3028], ["O", 0.0988, 0.3011, 0.1893], ["O", 0.3413, 0.4253, 0.6046], ["La", 0.4841, 0.1634, 0.401], ["O", 0.7163, 0.7001, 0.2867], ["La", 0.7941, 0.774, 0.9414], ["La", 0.2945, 0.6484, 0.691], ["O", 0.5627, 0.514, 0.2738], ["O", 0.6787, 0.1611, 0.4587], ["O", 0.7012, 0.6187, 0.5698], ["O", 0.0475, 0.2596, 0.6523], ["O", 0.013, 0.0009, 0.2207], ["O", 0.0521, 0.4793, 0.0117], ["O", 0.5032, 0.2975, 0.7116], ["La", 0.5689, 0.7585, 0.5113], ["Hf", 0.5808, 0.6667, 0.1833], ["O", 0.6936, 0.1471, 0.7679], ["O", 0.135, 0.5572, 0.8008], ["O", 0.9967, 0.8071, 0.9019], ["Hf", 0.7859, 0.5901, 0.7167], ["O", 0.6255, 0.4073, 0.0156], ["O", 0.4772, 0.0522, 0.1841], ["La", 0.0407, 0.7459, 0.5102], ["O", 0.6092, 0.3963, 0.5209], ["Hf", 0.4352, 0.8942, 0.2606], ["La", 0.3316, 0.1328, 0.0425], ["O", 0.469, 0.5705, 0.0624], ["O", 0.4128, 0.3141, 0.0415], ["O", 0.0124, 0.6903, 0.114], ["O", 0.2356, 0.5861, 0.2061], ["O", 0.8667, 0.0655, 0.5514], ["La", 0.0412, 0.4962, 0.2272], ["O", 0.0619, 0.2002, 0.4224], ["O", 0.7911, 0.9168, 0.0782], ["Hf", 0.6492, 0.0022, 0.1391], ["O", 0.7611, 0.0284, 0.272], ["La", 0.5521, 0.9858, 0.7508], ["O", 0.4539, 0.7269, 0.3106], ["O", 0.8811, 0.5862, 0.8817], ["O", 0.6785, 0.9195, 0.5949], ["O", 0.7556, 0.9246, 0.813], ["O", 0.4173, 0.1017, 0.8702], ["La", 0.7445, 0.2779, 0.6215], ["Hf", 0.0404, 0.1046, 0.5734], ["La", 0.0424, 0.3672, 0.823], ["Hf", 0.0484, 0.1455, 0.1304], ["O", 0.6516, 0.1001, 0.0026], ["Hf", 0.8406, 0.9105, 0.6661], ["O", 0.6585, 0.6829, 0.8209], ["O", 0.1738, 0.8125, 0.682], ["O", 0.2107, 0.6967, 0.9807], ["O", 0.4518, 0.0768, 0.6044], ["O", 0.3799, 0.3313, 0.283], ["Hf", 0.0477, 0.6406, 0.927], ["O", 0.1069, 0.9616, 0.4756], ["La", 0.8356, 0.0985, 0.9094], ["O", 0.8831, 0.744, 0.6763]]}, "structure_after_r2scan": {"lattice_angstrom": [[11.486, -0.306, 0.145], [-0.306, 11.702, 0.173], [0.145, 0.173, 11.602]], "sites_fractional": [["O", 0.2862, 0.9027, 0.1718], ["La", 0.3173, 0.2356, 0.7156], ["O", 0.2977, 0.1136, 0.3978], ["O", 0.4128, 0.576, 0.8538], ["La", 0.7618, 0.5154, 0.3938], ["La", 0.1297, 0.933, 0.8331], ["O", 0.1143, 0.076, 0.98], ["La", 0.3127, 0.9656, 0.5637], ["O", 0.6567, 0.468, 0.7831], ["O", 0.3025, 0.8732, 0.3918], ["Hf", 0.5709, 0.5597, 0.9156], ["O", 0.8862, 0.1738, 0.0899], ["O", 0.4399, 0.8344, 0.6592], ["O", 0.5557, 0.9269, 0.4003], ["O", 0.5628, 0.8308, 0.1423], ["Hf", 0.1788, 0.757, 0.1494], ["Hf", 0.7211, 0.9966, 0.4394], ["La", 0.8091, 0.2378, 0.2754], ["O", 0.8913, 0.4727, 0.6563], ["La", 0.584, 0.2607, 0.8864], ["O", 0.8435, 0.4378, 0.2138], ["O", 0.8373, 0.8666, 0.4474], ["La", 0.8159, 0.4478, 0.0227], ["Hf", 0.1774, 0.9797, 0.3182], ["O", 0.8769, 0.3464, 0.433], ["O", 0.9635, 0.586, 0.4042], ["O", 0.1869, 0.079, 0.6777], ["O", 0.2034, 0.3358, 0.85], ["O", 0.1877, 0.5999, 0.5357], ["La", 0.3458, 0.5356, 0.3925], ["La", 0.0456, 0.4232, 0.5173], ["O", 0.6173, 0.278, 0.2363], ["Hf", 0.5073, 0.3835, 0.1662], ["O", 0.1774, 0.4246, 0.3615], ["O", 0.2145, 0.1251, 0.2017], ["O", 0.6828, 0.6277, 0.0424], ["O", 0.9686, 0.0033, 0.7322], ["O", 0.4419, 0.5922, 0.5722], ["O", 0.8401, 0.3031, 0.887], ["La", 0.8877, 0.837, 0.2513], ["La", 0.282, 0.4622, 0.9715], ["Hf", 0.5297, 0.4551, 0.6319], ["Hf", 0.2124, 0.2571, 0.3235], ["O", 0.0937, 0.8128, 0.2984], ["O", 0.0795, 0.289, 0.206], ["O", 0.3965, 0.3649, 0.5462], ["La", 0.4957, 0.2234, 0.4331], ["O", 0.7278, 0.6896, 0.2801], ["La", 0.7911, 0.7761, 0.9351], ["La", 0.2964, 0.6669, 0.7035], ["O", 0.5632, 0.5057, 0.2881], ["O", 0.6915, 0.162, 0.4457], ["O", 0.6783, 0.5918, 0.5762], ["O", 0.9968, 0.2542, 0.6642], ["O", 0.0174, 0.0134, 0.2397], ["O", 0.0469, 0.4835, 0.0155], ["O", 0.4627, 0.36, 0.7699], ["La", 0.5682, 0.7537, 0.5262], ["Hf", 0.5838, 0.6564, 0.1928], ["O", 0.6905, 0.153, 0.7564], ["O", 0.1451, 0.5723, 0.8203], ["O", 0.9858, 0.8025, 0.8851], ["Hf", 0.7861, 0.5902, 0.7142], ["O", 0.6175, 0.4064, 0.0131], ["O", 0.4922, 0.0335, 0.1921], ["La", 0.0584, 0.7456, 0.5055], ["O", 0.6321, 0.3688, 0.5318], ["Hf", 0.439, 0.8807, 0.2775], ["La", 0.3552, 0.0962, 0.0562], ["O", 0.4676, 0.5461, 0.0841], ["O", 0.4032, 0.296, 0.0494], ["O", 0.0107, 0.6937, 0.1139], ["O", 0.2331, 0.613, 0.2022], ["O", 0.8665, 0.065, 0.5474], ["La", 0.0447, 0.4987, 0.2246], ["O", 0.1054, 0.224, 0.462], ["O", 0.801, 0.9146, 0.0717], ["Hf", 0.6538, 0.9872, 0.1295], ["O", 0.7524, 0.0194, 0.2677], ["La", 0.5541, 0.9922, 0.7535], ["O", 0.4661, 0.7124, 0.3219], ["O", 0.8849, 0.5865, 0.8742], ["O", 0.6713, 0.9222, 0.5991], ["O", 0.7526, 0.9276, 0.8068], ["O", 0.4137, 0.1076, 0.8608], ["La", 0.7856, 0.2612, 0.6071], ["Hf", 0.0424, 0.1061, 0.5836], ["La", 0.0169, 0.3923, 0.8147], ["Hf", 0.0491, 0.1375, 0.1231], ["O", 0.6432, 0.0817, 0.9881], ["Hf", 0.8384, 0.9095, 0.6555], ["O", 0.6572, 0.6826, 0.8147], ["O", 0.1788, 0.8202, 0.6681], ["O", 0.197, 0.7559, 0.974], ["O", 0.456, 0.1091, 0.6107], ["O", 0.3762, 0.3383, 0.2905], ["Hf", 0.05, 0.6531, 0.9373], ["O", 0.1008, 0.9725, 0.4787], ["La", 0.8399, 0.1004, 0.8994], ["O", 0.8747, 0.744, 0.6613]]}, "run_times": ["r²SCAN and HSE06 on the channel's crystal in our DFT code (8 atoms): 8 s on 16 vCPUs (Intel Xeon).", "melt, quench and vibrations of the glass with PET-MAD, 6 runs (100 atoms): 1,805 to 3,463 s each on 4 vCPUs (AMD EPYC).", "r²SCAN relaxation of the glass in our DFT code, 6 runs (100 atoms): 272 to 474 s each on 16 vCPUs (AMD EPYC, Intel Xeon).", "levels of the glass in our DFT code, once with HSE06 and twice with dielectric-dependent PBE0, 6 runs (100 atoms): 453 to 999 s each on 16 vCPUs (AMD EPYC, Intel Xeon).", "melt and quench of the insulator on the channel with PET-MAD, 10 runs (269 atoms): 678 to 1,747 s each on 16 vCPUs (AMD EPYC, Intel Xeon).", "r²SCAN relaxation of the stack in our DFT code, 10 runs (365 atoms): 218 to 701 s each on 16 vCPUs (AMD EPYC, Intel Xeon)."]}